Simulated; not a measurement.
{"formula": "CaBi2O4", "space_group": "C2/c", "property": "relaxed structure and formation energy", "method": {"name": "r²SCAN", "program": "dft", "known_error": "On oxides and halides in our tests, it missed measured formation enthalpies by 0.07 eV per atom and volumes by 1% on average. Its competing phases and elements may have used one too. Put on one zero, their energies agreed within 0.13 meV per atom in nine of ten, but about one magnetic run in fifty ended in another state."}, "notes": ["A learned potential took the relaxation's first steps, and DFT finished it. No distortion of lower symmetry was looked for, except any that an order of spins or orbitals brings, so the crystal may be unstable against one.", "The values with spin–orbit coupling rest on a further run, with no atom moved. All the others leave it out. In our tests on four compounds of Pb, formation energies lay 0.12 eV per atom below measured enthalpies on average without the coupling, and 0.03 below with it.", "The hull is built from a list of measured and predicted phases of these elements, in the same method. Most of those were relaxed by a learned potential and then loosely by DFT, which in a few left the potential's cell as it was.", "Without spin–orbit coupling, which lowers free atoms of Tl, Pb, Bi and Po, the cohesive energy is too high.", "A label such as Ca1 counts that element's sites, in the structure's order.", "The formation energy is relative to fcc Ca, rhombohedral Bi and O₂ molecules.", "With spin–orbit coupling a gap in r²SCAN is usually too narrow, so it needn't be nearer the real one than the gap without."], "caution": "Some of these results are doubtful; see the notes after them.", "values": {"formation_energy_eV_per_atom": -1.875, "energy_above_hull_meV_per_atom": 0, "cohesive_energy_eV_per_atom": 4.45, "band_gap_eV": 3.03, "gap_is_direct": false, "least_direct_gap_eV": 3.07, "density_g_per_cm3": 7.01, "volume_Å3_per_atom": 17.66, "magnetic_order": "none", "formation_energy_with_spin_orbit_eV_per_atom": -1.765, "band_gap_with_spin_orbit_eV": 2.91, "least_direct_gap_with_spin_orbit_eV": 2.97, "dimensions_of_bonding": 3, "is_polar": false, "nearest_neighbours_Å": {"Bi–O": 2.04, "Ca–O": 2.3}, "neighbours": {"Ca1": "7 O at 2.35 to 2.65 Å", "Ca2": "7 O (5 at 2.30 to 2.39 and 2 at 2.71 to 2.87 Å)", "Bi1, Bi2 and Bi4": "4 O at 2.04 to 2.35 Å [BiO₄, all to one side, with angles of 74 to 154°]", "Bi3": "4 O at 2.06 to 2.45 Å [BiO₄, all to one side, with angles of 72 to 142°]", "O1 and O3": "2 Bi at 2.09 to 2.28 Å and 2 Ca at 2.37 to 2.65 Å", "O2": "3 Bi (1 at 2.13, 1 at 2.33 and 1 at 2.35 Å)", "O4 and O5": "1 Bi at 2.04 to 2.06 Å and 3 Ca at 2.30 to 2.47 Å", "O6": "2 Bi at 2.11 and 2.20 Å and 2 Ca at 2.35 and 2.87 Å", "O7": "3 Bi (1 at 2.13, 1 at 2.32 and 1 at 2.45 Å) and 1 Ca at 2.71 Å", "O8": "2 Bi at 2.07 and 2.24 Å and 1 Ca at 2.39 Å"}, "shortest_distances_of_other_pairs_Å": {"Ca–Bi": 3.5, "Bi–Bi": 3.51, "Ca–Ca": 3.51}, "lowest_mixture_of_other_formulas": [{"formula": "Ca4Bi6O13", "space_group": "Amm2", "share_of_atoms": 0.821, "formation_energy_eV_per_atom": -1.988, "structure_is_from": "the Materials Project"}, {"formula": "Bi2O3", "space_group": "P2_1/c", "share_of_atoms": 0.179, "formation_energy_eV_per_atom": -1.284, "structure_is_from": "the Materials Project"}], "energy_above_that_mixture_meV_per_atom": -13}, "structure": {"cell": {"a": 16.814, "b": 11.64, "c": 12.342, "beta": 125.02}, "sites": [["Ca", "8f", 0.0469, 0.1007, 0.4188], ["Ca", "8f", 0.2066, 0.2129, 0.3365], ["Bi", "8f", 0.0624, 0.4065, 0.4395], ["Bi", "8f", 0.0844, 0.26, 0.9888], ["Bi", "8f", 0.1472, 0.0976, 0.7683], ["Bi", "8f", 0.1911, 0.4618, 0.7844], ["O", "8f", 0.004, 0.1069, 0.9242], ["O", "8f", 0.0597, 0.3657, 0.6054], ["O", "8f", 0.0644, 0.2834, 0.1392], ["O", "8f", 0.1019, 0.062, 0.2844], ["O", "8f", 0.1452, 0.2722, 0.4532], ["O", "8f", 0.1873, 0.0826, 0.6356], ["O", "8f", 0.2002, 0.4899, 0.6216], ["O", "8f", 0.2239, 0.1844, 0.1595]], "relaxed_in": "r²SCAN", "before_relaxation": {"source": "a calculated one from the Materials Project", "space_group": "C2/c", "cell": {"a": 16.823, "b": 11.527, "c": 12.415, "beta": 125.07}, "sites": [["Ca", "8f", 0.0468, 0.1003, 0.4183], ["Ca", "8f", 0.208, 0.2127, 0.3381], ["Bi", "8f", 0.0619, 0.4106, 0.4366], ["Bi", "8f", 0.0872, 0.2634, 0.9933], ["Bi", "8f", 0.146, 0.1022, 0.7666], ["Bi", "8f", 0.1894, 0.4653, 0.7814], ["O", "8f", 0.0047, 0.1086, 0.9267], ["O", "8f", 0.0568, 0.3712, 0.6012], ["O", "8f", 0.0665, 0.2883, 0.1435], ["O", "8f", 0.102, 0.0608, 0.2844], ["O", "8f", 0.145, 0.2726, 0.4525], ["O", "8f", 0.1878, 0.0859, 0.6355], ["O", "8f", 0.1995, 0.4958, 0.6196], ["O", "8f", 0.2265, 0.1854, 0.1628]]}}, "notes_on_the_results": {"notes": ["Through its 7 O, Ca1 shares edges with 5 Ca and 4 Bi, and corners with 3 Bi. Through its 7 O, Ca2 shares edges with 4 Ca and 4 Bi, and corners with 4 Bi. Through its 4 O, each Bi shares edges with 1 to 3 Ca and 1 to 2 Bi, and corners with 1 to 2 Ca and 1 to 3 Bi (Bi–O–Bi 122 to 154°).", "Learned potentials relaxed some other structures of this formula and put them higher, and DFT didn't calculate them, so one may still be lower. The nearest are in space groups C2/m, Pnma and Imma, and are estimated to lie about 20, 95 and 100 meV per atom higher.", "The relaxed crystal is itself among the listed phases, one from the Materials Project, and the Materials Project or the COD lists a sample in its space group.", "No moments survive from a start with parallel spins.", "The band gap is indirect, from Γ to the zone-boundary point k = (1, 0, 0). The least direct gap lies at the zone-boundary point k = (1, 0, 0). Here k is in the reciprocal axes of the conventional cell.", "Its band edges weren't searched for again with spin–orbit coupling, so its gap with that may be too wide.", "Without spin–orbit coupling, a wide gap in r²SCAN of an oxide of Bi is typically within about 10% of the measured edge of absorption."]}, "run_times": {"relaxation_and_ground_state": ["The learned potential PET-MAD, first guess at the structure, which DFT may not use (56 atoms): 17 s on 4 vCPUs (Intel Xeon).", "r²SCAN single point, 3 runs (56 atoms): from 10 s (9 k-points) to 29 s (12 k-points, spin-polarised) on 16 vCPUs, summing to 67 s.", "r²SCAN relaxation (56 atoms, 12 k-points, 7 steps): 37 s on 16 vCPUs (AMD EPYC).", "r²SCAN single point with band energies, 2 runs (56 atoms, 12 k-points): 25 s (bands at 10 k-points) and 39 s (bands at 38 k-points) on 16 vCPUs.", "r²SCAN+SOC single point with band energies (56 atoms, 9 k-points, bands at 11 k-points): 63 s on 16 vCPUs (AMD EPYC).", "Together these used 63 vCPU-minutes."]}}